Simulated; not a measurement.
{"formula": "ScHf5", "space_group": "Cm", "property": "relaxed structure and formation energy", "method": {"name": "r²SCAN", "program": "dft", "known_error": "On alloys and other crystals with few anions or none in our tests, it missed measured formation enthalpies by 0.05 eV per atom and volumes by 1.5% on average. Its competing phases and elements may have used any of our builds. Put on one zero, their energies agreed within 0.13 meV per atom in nine of ten, but about one magnetic run in fifty ended in another state."}, "notes": ["A learned potential took the relaxation's first steps, and DFT finished it. No distortion of lower symmetry was looked for, except any that an order of spins or orbitals brings, so the crystal may be unstable against one.", "The values with spin–orbit coupling rest on a further run, with no atom moved. All the others leave it out.", "The hull is built from a list of measured and predicted phases of these elements, in the same method. Most of those were relaxed by a learned potential and then loosely by DFT, which in a few left the potential's cell as it was.", "In our tests the cohesive energies of 22 transition metals missed by 0.4 eV per atom on average, and a compound carries its elements' errors in proportion.", "The states at the Fermi level are averaged over about 0.1 eV.", "A label such as Hf1 counts that element's sites, in the structure's order.", "The formation energy is relative to hcp Sc (ferromagnetic in r²SCAN, unlike the real metal; the moments lower that metal by about 40 meV per Sc atom) and hcp Hf."], "structure": {"cell": {"a": 11.519, "b": 3.206, "c": 7.517, "beta": 103.11}, "sites": [["Sc", "2a", 0, 0, 0], ["Hf", "2a", 0.0556, 0, 0.6114], ["Hf", "2a", 0.3318, 0, 0.6676], ["Hf", "2a", 0.3905, 0, 0.282], ["Hf", "2a", 0.6696, 0, 0.3363], ["Hf", "2a", 0.7242, 0, 0.9476]], "relaxed_in": "r²SCAN", "before_relaxation": {"source": "a calculated one from the Alexandria database", "space_group": "Cm", "cell": {"a": 11.533, "b": 3.203, "c": 7.517, "beta": 103.3}, "sites": [["Sc", "2a", 0, 0, 0], ["Hf", "2a", 0.0556, 0, 0.6119], ["Hf", "2a", 0.3317, 0, 0.6673], ["Hf", "2a", 0.3904, 0, 0.2817], ["Hf", "2a", 0.6694, 0, 0.3364], ["Hf", "2a", 0.7243, 0, 0.9479]]}}, "values": {"formation_energy_eV_per_atom": 0.0, "energy_above_hull_meV_per_atom": 6, "cohesive_energy_eV_per_atom": 5.97, "band_gap_eV": 0.0, "states_at_fermi_level_per_eV_per_atom": 0.64, "unenhanced_sommerfeld_coefficient_mJ_per_K2_per_mol_of_atoms": 1.5, "density_g_per_cm3": 11.51, "volume_Å3_per_atom": 22.53, "magnetic_order": "none", "formation_energy_with_spin_orbit_eV_per_atom": -0.002, "band_gap_with_spin_orbit_eV": 0.0, "states_at_fermi_level_with_spin_orbit_per_eV_per_atom": 0.64, "dimensions_of_bonding": 3, "is_polar": true, "nearest_neighbours_Å": {"Hf–Hf": 3.11, "Sc–Hf": 3.11}, "neighbours": {"Sc": "10 Hf at 3.11 to 3.25 Å and 2 Sc at 3.21 Å [anticuboctahedron]", "Hf1": "11 Hf at 3.11 to 3.24 Å and 1 Sc at 3.13 Å [anticuboctahedron]", "Hf2": "10 Hf at 3.11 to 3.21 Å and 2 Sc at 3.22 Å [anticuboctahedron]", "Hf3": "10 Hf at 3.11 to 3.22 Å and 2 Sc at 3.14 Å [anticuboctahedron]", "Hf4": "10 Hf at 3.11 to 3.21 Å and 2 Sc at 3.25 Å [anticuboctahedron]", "Hf5": "3 Sc (1 at 3.11 and 2 at 3.14 Å) and 9 Hf at 3.12 to 3.24 Å [anticuboctahedron]"}, "lowest_mixture_of_other_formulas": [{"formula": "ScHf15", "space_group": "P-6m2", "share_of_atoms": 0.889, "formation_energy_eV_per_atom": -0.004, "structure_is_by_analogy": true}, {"formula": "Sc", "share_of_atoms": 0.111}], "energy_above_that_mixture_meV_per_atom": 3}, "notes_on_the_results": {"notes": ["The crystal lies 6 meV per atom above another structure of this formula, one from the Materials Project in space group P-62m. That structure has a formation energy of −0.006 eV per atom and 22.5 Å³ per atom, and is listed with 6 atoms in its primitive cell. On its own mesh of k-points, that structure's gap is zero in r²SCAN.", "No lower state came from starting with parallel spins."]}, "run_times": {"relaxation_and_ground_state": ["The learned potential PET-MAD, first guess at the structure, which DFT may not use (6 atoms): 13 s on 4 vCPUs (AMD EPYC).", "r²SCAN single point, 5 runs (6 atoms): from 17 s (240 k-points, light settings) to 64 s (750 k-points) on 4 vCPUs, summing to 2.8 min.", "r²SCAN relaxation, 2 runs (6 atoms): 17 s (288 k-points, 5 steps) and 30 s (750 k-points, 4 steps) on 16 vCPUs (AMD EPYC).", "r²SCAN single point with band energies (6 atoms, 384 k-points, bands at 447 k-points): 27 s on 16 vCPUs (AMD EPYC).", "r²SCAN single point with density of states (6 atoms, 144 k-points, 1,152-point k-mesh for the density of states): 13 s on 16 vCPUs (AMD EPYC).", "r²SCAN+SOC single point with density of states (6 atoms, 144 k-points, 1,152-point k-mesh for the density of states): 35 s on 16 vCPUs (AMD EPYC).", "Together these used 45 vCPU-minutes."]}}